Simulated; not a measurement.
{"formula": "Ba2NiMoO6", "space_group": "Fm-3m", "property": "effective masses", "method": {"name": "r²SCAN+U without spin–orbit coupling or phonons, as the bare bands' conductivity masses, averaged over each edge's carriers at 300 K", "program": "The DFT code and BoltzTraP2 26.3.1", "known_error": "We have no test on magnets, whose masses depend strongly on the functional and the U."}, "notes": ["The distance to the next band is the least at one k-point, among the states within 0.1 eV of the edge.", "The masses are averaged over magnetic domains.", "The moments are held in their order, which a real crystal may have lost at 300 K. Another order, even of nearly the same energy, can halve or double a heavy mass.", "These masses can depend strongly on the U, and with the same U two codes differed by a quarter in one of our tests. Real carriers in such a crystal may hop as small polarons, which are left out.", "The remaining notes are on the crystal's structure and ground state.", "In our tests on oxides of divalent Mn or Ni, the gap in r²SCAN with a U was mostly too narrow, by up to 1.8 eV.", "r²SCAN+U can choose the wrong magnetic order, or give one to a crystal that really has none."], "values": {"electron_mass_mₑ": 2.2, "electron_density_of_states_mass_mₑ": 4.5, "effective_density_of_conduction_states_at_300_K_per_cm3": 2.4e+20, "distance_to_the_next_conduction_band_of_its_spin_eV": 0.13, "hole_mass_mₑ": 2.6, "hole_density_of_states_mass_mₑ": 7.4, "effective_density_of_valence_states_at_300_K_per_cm3": 5.1e+20, "distance_to_the_next_valence_band_of_its_spin_eV": 0.0}, "structure": {"cell": {"a": 8.068}, "sites": [["Ba", "8c", 0.25, 0.25, 0.25], ["Ni", "4a", 0, 0, 0], ["Mo", "4b", 0.5, 0.5, 0.5], ["O", "24e", 0.2613, 0, 0]], "relaxed_in": "r²SCAN+U (U = 2.4 eV on Ni and 2.7 eV on Mo)", "starting_structure": "a measured one from the Crystallography Open Database"}, "ground_state": {"method": "r²SCAN+U", "program": "dft", "energy_above_hull_meV_per_atom": 0, "magnetic_order": "antiferromagnetic"}, "notes_on_the_results": {"notes": ["Two bands of one spin meet at the valence top.", "The magnetic cell is twice as large as the crystal's primitive cell. That folds the bands, so the next band can be the same one, brought from another wavevector."]}, "run_times": {"this_property": ["r²SCAN+U single point with band energies, 7 runs (20 atoms, 256 k-points, spin-polarised): from 15 s (bands at 32 k-points) to 52 s (bands at 320 k-points) on 16 vCPUs, summing to 4.5 min.", "BoltzTraP2, band interpolation and Boltzmann transport (20 atoms, 30 bands, 564 irreducible k-points): 33 s on 4 vCPUs (Intel Xeon).", "Together these used 74 vCPU-minutes."]}}